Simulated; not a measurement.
{"subject": "A step of wet etching: the Si–N bond of SiH(OH)₂–NHSiH₃, attacked in water by HF, with 3 further water molecules", "context": "The cluster is a free molecule that stands for one site of silicon nitride, with no lattice to hold it. The etchant is met in dilute HF. Clusters and etchants are crossed systematically, so this needn't be a workable etch, and one step's rate isn't a film's etch rate.", "cluster_smiles": "O[SiH:1](O)[NH:2][SiH3]", "etchant_smiles": "[FH:3]", "numbered_atoms": "1 is the centre, 2 leaves it, and 3 or an atom like it attacks. Protons on N, O, S and halogens are free to move, so the names are of the starting forms.", "total_charge": 0, "method": {"search": "A learned potential (OrbMol-v2), with a correction for the solvent that we fitted to DFT, searched at random for the complexes, intermediates and saddles, with protons passing directly or by way of the other molecules. It kept only paths on which the named etchant breaks the named bond, though a water may bind the centre too, and which leave the cluster's other bonds whole. So an attack by another of the molecules, on another bond or on a capping group may be faster. Most of that search ran on a quicker network that we taught to copy the potential, which then refined the lowest. All structures are closed shells, so no path by way of radicals, or of the solid's own electrons and holes, was searched.", "structures_and_vibrations": "B3LYP-D4 in PySCF, in a C-PCM continuum of water with SMD's radii (but at least 2 Å for metals), then converged the lowest candidates, followed each saddle downhill to both its ends by relaxations in short steps, and gave the vibrations, by differences of its forces. Its basis is def2-SVP on H to F, and def2-TZVP on heavier atoms without the main groups' f functions, with diffuse functions on N, chalcogens and halogens. Every structure, vibration and energy here is from DFT or beyond. ", "energies": "Final energies are single points by PySCF, in the def2-TZVPD basis with density fitting, in SMD's continuum of water at 25 °C, with SMD18's radii for Br and I and at least 2 Å for each metal. Elements past Kr have def2's scalar-relativistic core potentials, and there is no other relativity, no spin–orbit coupling and no counterpoise correction. The second continuum is C-PCM, with 1.2 times the van der Waals radii (1.32 Å for H, and at least 2.4 Å for metals) and no surface tensions. The values in a vacuum are on the same structures. There most ions with two or more negative charges don't bind their last electrons, which only the basis holds in. CCSD(T) is a composite estimate of its basis limit in a vacuum, with ωB97M-V's solvation energy added: Hartree–Fock in quadruple zeta, MP2's correlation extrapolated from triple and quadruple zeta (both by PySCF), and Psi4's DLPNO-CCSD(T) less its local MP2 in triple zeta, with its normal cut-offs, but for a tight one on pairs and looser ones on triples. The bases are jun-cc-pV(n+d)Z for H, B to F and Al to Cl, cc-pwCVnZ for the d block, and aug-cc-pwCVnZ less its highest diffuse shell for the heavier p block, with core potentials from Cu on. The d block's outer cores and the heavier p block's d shells are correlated, and other cores are frozen. On 14 small reactions of ours, the local approximation was 0.014 eV (0.6% of their mean size) from canonical CCSD(T) on average, and at most 0.04 eV (3%), and bound every complex a little too weakly.", "charges_and_bond_orders": "Charges, Wiberg's bond orders (both in intrinsic atomic orbitals) and frontier levels are ωB97M-V's in SMD. Atoms are numbered by their lines in that point's own structure, and angles are in degrees.", "free_energies": "A free energy adds to each method's energy the zero-point and thermal terms of a rigid rotor and harmonic oscillator, with Grimme's free-rotor entropy for soft modes, at 1 mol/L. Each state is the lowest arrangement that was found for it, with no symmetry number or entropy of conformers, so values are for one bond. Changes of conformer and of hydrogen bonds, the moves of protons away from an intermediate's centre or within the reactants' and products' complexes, and a metal's uptake of water are all taken to be fast.", "barriers_and_rates": "The barrier is the largest rise in free energy along the path, from the separate reactants, their complex, or any intermediate that is reached before that rise's top. B3LYP-D4, with estimated thermal terms, judges which minima off the path are so reached. But where such a minimum seemed deep enough to raise the barrier, and its way in lay within about 30 kJ/mol of that top, ωB97M-V at 25 °C settles it for all methods. Every method's barrier is along the path that is lowest by ωB97M-V, which needn't be its own lowest. Rates are Eyring's, with no tunnelling or recrossing. The continuum is that of pure water at 25 °C at every temperature, which is a rough stand-in for a hot or concentrated bath, and its own entropy is counted in the energy. Bringing molecules together costs a gas's entropy here, so a barrier from the separate reactants probably grows too fast with temperature, by roughly 15 kJ/mol in 100 K, and these rates give no reliable activation energy."}, "known_errors": "These calculations missed their check against measurements, in every method. On 31 measured rates of molecules in water, ωB97M-V's barriers are 13 kJ/mol (17%) off on average, which is over a hundredfold in rate. It orders 49 of 53 clearly different pairs of molecules' rates rightly, but its differences are about as far off as the measured ones are large. Against 19 etch rates of Si, Ge and their compounds, each taken as one site's barrier, it's 27 kJ/mol (30%) off, and orders only 16 of 21 clear pairs rightly, so it doesn't predict selectivities. Its 22 activation energies are 30 kJ/mol (51%) too low on average. No molecule tested an oxidation, fluoride's attack on Si, or any bond of Si or Ge but Si–O, and nothing tested HfO₂, ZrO₂, a low-k film or any III–V compound but AlN. For Si–N bonds, ωB97M-V's barriers are 38 kJ/mol (40%) too low on average against six etch rates of silicon nitride, and they wrongly make it faster than silica in dilute HF. In our own tests, three new searches in place of the one, with an earlier and less thorough way of following them up, moved 102 barriers by 4 kJ/mol (6%) on average, 13 of them by over 10, and by at most 26. Converging and vibrating the structures again in a triple-zeta basis on every atom moved 21 smaller cases' barriers by 1.2 kJ/mol (1.4%) on average, and by at most 4. The forces leave out the grid's response. Adding it, on a finer grid, moved 34 structures' free energies by 0.3 kJ/mol on average (0.4% of a typical barrier), and by at most 3.", "separate_reactants": {"about": "The zero of every level is the cluster alone at 1 mol/L, and the etchant together with its waters at 1 mol/L, each in the continuum.", "cluster": {"centre": "Si2", "centre's_charge": 1.65, "centre's_neighbours": [{"atoms": "Si2–N4", "group": "NH(Si), which leaves", "length_ang": 1.708, "bond_order": 0.79, "charge": -1.21, "hydrogen_bonds_accepted": 0}, {"atoms": "Si2–O1", "group": "OH", "length_ang": 1.649, "bond_order": 0.76, "charge": -0.91, "hydrogen_bonds_accepted": 0, "angle_from_the_leaving_atom": 112}, {"atoms": "Si2–O3", "group": "OH", "length_ang": 1.65, "bond_order": 0.73, "charge": -0.92, "hydrogen_bonds_accepted": 0, "angle_from_the_leaving_atom": 103}, {"atoms": "Si2–H7", "group": "H", "length_ang": 1.475, "bond_order": 0.84, "charge": -0.22, "angle_from_the_leaving_atom": 116}], "highest_filled_eV": -9.888, "lowest_empty_eV": 0.871}, "etchant_with_its_waters": {"molecules": "HF + 3 H₂O", "highest_filled_eV": -11.694}}, "mechanism": "associative: the centre takes a new group, and the bond breaks afterwards", "lowest_path_found": [{"point": "the reactants' complex", "molecules": "Si₂H₇NO₂ + HF + 3 H₂O", "free_energy_at_25_C_kJ_per_mol": {"ωB97M-V": 23.2, "PBE0-D3(BJ)": 16.6, "r²SCAN-D4": 17.1, "LC-ωPBE-D3(BJ)": 22.1, "CCSD(T)": 25.3, "ωB97M-V in C-PCM": 26.2}, "energy_without_thermal_terms_by_ωB97M-V_kJ_per_mol": -33.7, "centre": "Si2", "centre's_charge": 1.63, "centre's_neighbours": [{"atoms": "Si2–N4", "group": "NH(Si), which leaves", "length_ang": 1.741, "bond_order": 0.72, "charge": -1.2, "hydrogen_bonds_accepted": 1}, {"atoms": "Si2–O1", "group": "OH", "length_ang": 1.634, "bond_order": 0.78, "charge": -0.94, "hydrogen_bonds_accepted": 0, "angle_from_the_leaving_atom": 107}, {"atoms": "Si2–O3", "group": "OH", "length_ang": 1.641, "bond_order": 0.78, "charge": -0.92, "hydrogen_bonds_accepted": 0, "angle_from_the_leaving_atom": 110}, {"atoms": "Si2–H11", "group": "H", "length_ang": 1.473, "bond_order": 0.85, "charge": -0.21, "angle_from_the_leaving_atom": 113}]}, {"point": "saddle 1", "what": "Between the two ends of its descents, Si2–F6 forms.", "unstable_mode_per_cm": "148i", "that_mode_mostly_changes": ["Si2–F6"], "free_energy_at_25_C_kJ_per_mol": {"ωB97M-V": 47.4, "PBE0-D3(BJ)": 52.8, "r²SCAN-D4": 44.6, "LC-ωPBE-D3(BJ)": 50.1, "CCSD(T)": 55.9, "ωB97M-V in C-PCM": 53.8}, "energy_without_thermal_terms_by_ωB97M-V_kJ_per_mol": -23.8, "centre": "Si2", "centre's_charge": 1.62, "centre's_neighbours": [{"atoms": "Si2–N4", "group": "NH₂(Si), which leaves", "length_ang": 1.845, "bond_order": 0.55, "charge": -0.96, "hydrogen_bonds_accepted": 0}, {"atoms": "Si2–O1", "group": "OH", "length_ang": 1.641, "bond_order": 0.79, "charge": -0.9, "hydrogen_bonds_accepted": 0, "angle_from_the_leaving_atom": 114}, {"atoms": "Si2–O3", "group": "OH", "length_ang": 1.628, "bond_order": 0.82, "charge": -0.91, "hydrogen_bonds_accepted": 0, "angle_from_the_leaving_atom": 114}, {"atoms": "Si2–F6", "group": "F", "length_ang": 2.307, "bond_order": 0.16, "charge": -0.66, "hydrogen_bonds_accepted": 2, "angle_from_the_leaving_atom": 74}, {"atoms": "Si2–H11", "group": "H", "length_ang": 1.476, "bond_order": 0.84, "charge": -0.22, "angle_from_the_leaving_atom": 99}]}, {"point": "intermediate 1", "what": "an adduct", "molecules": "Si₂H₈NO₂F + 3 H₂O", "free_energy_at_25_C_kJ_per_mol": {"ωB97M-V": -17.1, "PBE0-D3(BJ)": -13.3, "r²SCAN-D4": -17.6, "LC-ωPBE-D3(BJ)": -14.5, "CCSD(T)": -15.0, "ωB97M-V in C-PCM": -14.5}, "energy_without_thermal_terms_by_ωB97M-V_kJ_per_mol": -84.9, "centre": "Si2", "centre's_charge": 1.66, "centre's_neighbours": [{"atoms": "Si2–N4", "group": "NH₂(Si), which leaves", "length_ang": 2.073, "bond_order": 0.37, "charge": -0.95, "hydrogen_bonds_accepted": 0}, {"atoms": "Si2–O1", "group": "OH", "length_ang": 1.684, "bond_order": 0.67, "charge": -0.88, "hydrogen_bonds_accepted": 1, "angle_from_the_leaving_atom": 84}, {"atoms": "Si2–O3", "group": "OH", "length_ang": 1.649, "bond_order": 0.76, "charge": -0.93, "hydrogen_bonds_accepted": 0, "angle_from_the_leaving_atom": 91}, {"atoms": "Si2–F6", "group": "F", "length_ang": 1.699, "bond_order": 0.51, "charge": -0.65, "hydrogen_bonds_accepted": 0, "angle_from_the_leaving_atom": 175}, {"atoms": "Si2–H11", "group": "H", "length_ang": 1.476, "bond_order": 0.81, "charge": -0.25, "angle_from_the_leaving_atom": 85}]}, {"point": "saddle 2", "what": "Between the two ends of its descents, Si2–N4 breaks.", "unstable_mode_per_cm": "121i", "that_mode_mostly_changes": ["Si2–N4"], "free_energy_at_25_C_kJ_per_mol": {"ωB97M-V": -13.2, "PBE0-D3(BJ)": -4.3, "r²SCAN-D4": -10.4, "LC-ωPBE-D3(BJ)": -6.5, "CCSD(T)": -12.1, "ωB97M-V in C-PCM": -7.1}, "energy_without_thermal_terms_by_ωB97M-V_kJ_per_mol": -70.4, "centre": "Si2", "centre's_charge": 1.69, "centre's_neighbours": [{"atoms": "Si2–N4", "group": "NH₂(Si), which leaves", "length_ang": 2.474, "bond_order": 0.19, "charge": -0.98, "hydrogen_bonds_accepted": 0}, {"atoms": "Si2–O1", "group": "OH", "length_ang": 1.637, "bond_order": 0.77, "charge": -0.93, "hydrogen_bonds_accepted": 0, "angle_from_the_leaving_atom": 86}, {"atoms": "Si2–O3", "group": "OH", "length_ang": 1.646, "bond_order": 0.73, "charge": -0.91, "hydrogen_bonds_accepted": 1, "angle_from_the_leaving_atom": 81}, {"atoms": "Si2–F6", "group": "F", "length_ang": 1.659, "bond_order": 0.56, "charge": -0.63, "hydrogen_bonds_accepted": 0, "angle_from_the_leaving_atom": 174}, {"atoms": "Si2–H11", "group": "H", "length_ang": 1.466, "bond_order": 0.83, "charge": -0.23, "angle_from_the_leaving_atom": 77}]}, {"point": "the products' complex", "molecules": "SiH₃O₂F + SiH₅N + 3 H₂O", "free_energy_at_25_C_kJ_per_mol": {"ωB97M-V": -37.5, "PBE0-D3(BJ)": -40.5, "r²SCAN-D4": -45.3, "LC-ωPBE-D3(BJ)": -33.9, "CCSD(T)": -37.5, "ωB97M-V in C-PCM": -39.6}, "energy_without_thermal_terms_by_ωB97M-V_kJ_per_mol": -89.8, "centre": "Si2", "centre's_charge": 1.73, "centre's_neighbours": [{"atoms": "Si2–N4", "group": "NH₂(Si), which leaves", "length_ang": 3.783, "bond_order": 0, "charge": -0.99, "hydrogen_bonds_accepted": 1}, {"atoms": "Si2–O1", "group": "OH", "length_ang": 1.617, "bond_order": 0.82, "charge": -0.94, "hydrogen_bonds_accepted": 0}, {"atoms": "Si2–O3", "group": "OH", "length_ang": 1.626, "bond_order": 0.78, "charge": -0.92, "hydrogen_bonds_accepted": 1}, {"atoms": "Si2–F6", "group": "F", "length_ang": 1.625, "bond_order": 0.6, "charge": -0.6, "hydrogen_bonds_accepted": 0}, {"atoms": "Si2–H11", "group": "H", "length_ang": 1.467, "bond_order": 0.85, "charge": -0.22}]}], "barrier": {"at_25_C_kJ_per_mol": {"ωB97M-V": 47.4, "PBE0-D3(BJ)": 52.8, "r²SCAN-D4": 44.6, "LC-ωPBE-D3(BJ)": 50.1, "CCSD(T)": 55.9, "ωB97M-V in C-PCM": 53.8}, "range_over_the_methods_kJ_per_mol": 11.3, "that_range_as_percent_of_ωB97M-V's_barrier": 24, "by_ωB97M-V_it_runs": "from the separate reactants to saddle 1", "its_parts_by_ωB97M-V_kJ_per_mol": {"energy_in_a_vacuum": -16.7, "the_continuum": -7.1, "zero_point_energy": 17.9, "thermal_enthalpy": -2.1, "minus_T_times_entropy": 55.5}, "the_same_rise_by_the_structures'_B3LYP-D4_kJ_per_mol": 56.5}, "rates": [{"celsius": 25, "barrier_by_ωB97M-V_kJ_per_mol": 47.4, "log10_of_the_rate_per_second_with_1_mol_per_L_of_etchant": {"ωB97M-V": 4.5, "PBE0-D3(BJ)": 3.5, "r²SCAN-D4": 5.0, "LC-ωPBE-D3(BJ)": 4.0, "CCSD(T)": 3.0, "ωB97M-V in C-PCM": 3.4}, "log10_of_the_dilute_rate_constant_from_the_separate_reactants_by_ωB97M-V_L_per_mol_s": 4.5}, {"celsius": 80, "barrier_by_ωB97M-V_kJ_per_mol": 57.9, "log10_of_the_rate_per_second_with_1_mol_per_L_of_etchant": {"ωB97M-V": 4.3, "PBE0-D3(BJ)": 3.5, "r²SCAN-D4": 4.7, "LC-ωPBE-D3(BJ)": 3.9, "CCSD(T)": 3.1, "ωB97M-V in C-PCM": 3.4}}], "another_path": {"mechanism": "associative: the centre takes a new group, and the bond breaks afterwards", "points": ["the reactants' complex", {"point": "saddle 3", "what": "Between the two ends of its descents, Si2–F6 forms and H17 moves from F6 to O8.", "unstable_mode_per_cm": "199i", "that_mode_mostly_changes": ["Si2–F6", "F6–H17", "O8–H17"], "free_energy_at_25_C_kJ_per_mol": {"ωB97M-V": 60.3, "PBE0-D3(BJ)": 60.1, "r²SCAN-D4": 52.9, "LC-ωPBE-D3(BJ)": 62.4, "CCSD(T)": 69.0, "ωB97M-V in C-PCM": 64.4}, "energy_without_thermal_terms_by_ωB97M-V_kJ_per_mol": -1.6, "centre": "Si2", "centre's_charge": 1.62, "centre's_neighbours": [{"atoms": "Si2–N4", "group": "NH(Si), which leaves", "length_ang": 1.733, "bond_order": 0.75, "charge": -1.18, "hydrogen_bonds_accepted": 1}, {"atoms": "Si2–O1", "group": "OH", "length_ang": 1.692, "bond_order": 0.66, "charge": -0.93, "hydrogen_bonds_accepted": 0, "angle_from_the_leaving_atom": 96}, {"atoms": "Si2–O3", "group": "OH", "length_ang": 1.678, "bond_order": 0.69, "charge": -0.88, "hydrogen_bonds_accepted": 1, "angle_from_the_leaving_atom": 118}, {"atoms": "Si2–F6", "group": "F", "length_ang": 2.244, "bond_order": 0.19, "charge": -0.62, "hydrogen_bonds_accepted": 1, "angle_from_the_leaving_atom": 81}, {"atoms": "Si2–H11", "group": "H", "length_ang": 1.469, "bond_order": 0.84, "charge": -0.22, "angle_from_the_leaving_atom": 120}], "other_changing_bonds": [{"atoms": "F6–H17", "length_ang": 1.227, "bond_order": 0.33}, {"atoms": "O8–H17", "length_ang": 1.135, "bond_order": 0.49}]}, {"point": "intermediate 2", "what": "an adduct", "molecules": "Si₂H₇NO₂F⁻ + H₃O⁺ + 2 H₂O", "free_energy_at_25_C_kJ_per_mol": {"ωB97M-V": 48.1, "PBE0-D3(BJ)": 44.2, "r²SCAN-D4": 37.7, "LC-ωPBE-D3(BJ)": 48.3, "CCSD(T)": 55.8, "ωB97M-V in C-PCM": 52.4}, "energy_without_thermal_terms_by_ωB97M-V_kJ_per_mol": -26.2, "centre": "Si2", "centre's_charge": 1.63, "centre's_neighbours": [{"atoms": "Si2–N4", "group": "NH(Si), which leaves", "length_ang": 1.759, "bond_order": 0.71, "charge": -1.17, "hydrogen_bonds_accepted": 1}, {"atoms": "Si2–O1", "group": "OH", "length_ang": 1.781, "bond_order": 0.53, "charge": -0.89, "hydrogen_bonds_accepted": 1, "angle_from_the_leaving_atom": 90}, {"atoms": "Si2–O3", "group": "OH", "length_ang": 1.72, "bond_order": 0.63, "charge": -0.85, "hydrogen_bonds_accepted": 1, "angle_from_the_leaving_atom": 118}, {"atoms": "Si2–F6", "group": "F", "length_ang": 1.756, "bond_order": 0.46, "charge": -0.68, "hydrogen_bonds_accepted": 0, "angle_from_the_leaving_atom": 90}, {"atoms": "Si2–H11", "group": "H", "length_ang": 1.487, "bond_order": 0.82, "charge": -0.25, "angle_from_the_leaving_atom": 124}]}, {"point": "saddle 4", "what": "Between the two ends of its descents, H19 moves from O7 to N4.", "unstable_mode_per_cm": "668i", "that_mode_mostly_changes": ["N4–H19", "O7–H19"], "free_energy_at_25_C_kJ_per_mol": {"ωB97M-V": 46.4, "PBE0-D3(BJ)": 41.0, "r²SCAN-D4": 33.4, "LC-ωPBE-D3(BJ)": 44.6, "CCSD(T)": 54.4, "ωB97M-V in C-PCM": 49.3}, "energy_without_thermal_terms_by_ωB97M-V_kJ_per_mol": -21.5, "note": "By ωB97M-V, with the thermal terms, it lies under a neighbouring minimum, and so is no barrier from that side.", "centre": "Si2", "centre's_charge": 1.63, "centre's_neighbours": [{"atoms": "Si2–N4", "group": "NH(Si), which leaves", "length_ang": 1.81, "bond_order": 0.62, "charge": -1.1, "hydrogen_bonds_accepted": 1}, {"atoms": "Si2–O1", "group": "OH", "length_ang": 1.786, "bond_order": 0.53, "charge": -0.9, "hydrogen_bonds_accepted": 1, "angle_from_the_leaving_atom": 87}, {"atoms": "Si2–O3", "group": "OH", "length_ang": 1.698, "bond_order": 0.68, "charge": -0.88, "hydrogen_bonds_accepted": 1, "angle_from_the_leaving_atom": 117}, {"atoms": "Si2–F6", "group": "F", "length_ang": 1.731, "bond_order": 0.47, "charge": -0.67, "hydrogen_bonds_accepted": 0, "angle_from_the_leaving_atom": 89}, {"atoms": "Si2–H11", "group": "H", "length_ang": 1.484, "bond_order": 0.83, "charge": -0.24, "angle_from_the_leaving_atom": 123}], "other_changing_bonds": [{"atoms": "N4–H19", "length_ang": 1.393, "bond_order": 0.34}, {"atoms": "O7–H19", "length_ang": 1.151, "bond_order": 0.49}]}, "intermediate 1", "saddle 2", "the products' complex"], "barrier_at_25_C_kJ_per_mol": {"ωB97M-V": 60.3, "PBE0-D3(BJ)": 60.1, "r²SCAN-D4": 52.9, "LC-ωPBE-D3(BJ)": 62.4, "CCSD(T)": 69.0, "ωB97M-V in C-PCM": 64.4}}, "net_reaction": {"about": "That bond's reaction with the neutral reagent, between separate molecules in the continuum with no explicit water, each at 1 mol/L but for water, which is pure. Against eight measured equilibria, ωB97M-V's net reactions are 28 kJ/mol (109%) too favourable for the four in which HF replaces a borate's OH, and 6 (47%) off on average for the rest. Against the NBS tables (Wagman et al., J. Phys. Chem. Ref. Data 11, Suppl. 2, 1982), ωB97M-V in SMD hydrates a lone HF 14 kJ/mol (43%) too weakly, and a water 4 kJ/mol (16%) too strongly, which by itself makes the side with HF too high.", "smiles": "F + O[SiH](O)N[SiH3] >> N[SiH3] + O[SiH](O)F", "free_energy_at_25_C_kJ_per_mol": {"ωB97M-V": -73.5, "PBE0-D3(BJ)": -69.2, "r²SCAN-D4": -76.9, "LC-ωPBE-D3(BJ)": -69.1, "CCSD(T)": -72.3, "ωB97M-V in C-PCM": -74.9}, "energy_without_thermal_terms_by_ωB97M-V_kJ_per_mol": -65.8}, "other_saddles_or_held_points": {"about": "These are the structures' own B3LYP-D4 energies, with no thermal terms, above the reactants' complex. None is on the paths above.", "list": [{"between": ["intermediate 2", "an adduct"], "is_a_saddle": true, "energy_kJ_per_mol": 24.5, "changing_bonds_ang": ["O–H 1.48", "O–H 1.24", "O–H 1.18", "O–H 1.05"]}]}, "starts_in_the_search": 9664, "series": ["Si(OH)₂R–NHSiH₃, in which what changes is the group R on the centre", "SiH(OH)₂–NHSiH₃ with each etchant"], "structures_ang": {"the separate cluster": ["O 0.982 -0.563 -2.240", "Si -0.048 -0.750 -0.965", "O -1.412 0.172 -1.075", "N 0.648 -0.229 0.505", "Si -0.038 0.747 1.766", "H 1.426 0.293 -2.352", "H -0.391 -2.183 -1.034", "H -2.083 -0.057 -1.736", "H 1.610 -0.528 0.670", "H -1.376 0.244 2.165", "H -0.198 2.170 1.367", "H 0.881 0.684 2.928"], "the reactants' complex": ["O 0.514 1.142 1.883", "Si 1.188 -0.347 1.868", "O 0.224 -1.548 2.436", "N 1.651 -0.676 0.223", "Si 2.258 0.542 -0.881", "F -1.961 -2.231 0.927", "O -1.776 0.801 -1.992", "O -1.820 1.591 0.668", "O -0.794 -1.560 -1.046", "H -0.342 1.317 1.400", "H 2.331 -0.305 2.796", "H -0.584 -1.813 1.946", "H 0.075 -1.266 -0.670", "H 3.309 1.395 -0.267", "H 2.825 -0.161 -2.055", "H 1.146 1.420 -1.314", "H -1.500 -1.939 0.034", "H -2.609 0.801 -2.489", "H -1.137 1.265 -2.558", "H -1.827 1.379 -0.294", "H -2.087 2.521 0.725", "H 2.105 -1.587 0.100", "H -1.189 -0.741 -1.439"], "saddle 1": ["O -2.102 0.180 1.084", "Si -1.415 1.097 -0.090", "O -0.703 2.528 0.219", "N -0.563 0.109 -1.394", "Si 1.260 0.174 -1.554", "F 0.467 0.221 0.917", "O 1.498 2.394 1.872", "O -1.105 -2.560 -0.795", "O 0.463 -2.356 1.430", "H -1.477 -0.247 1.692", "H -2.610 1.509 -0.853", "H 0.109 2.589 0.779", "H -1.000 0.329 -2.300", "H 1.452 0.115 -3.024", "H 1.860 -1.023 -0.948", "H 1.780 1.458 -1.061", "H 0.514 -1.371 1.320", "H 1.308 1.454 1.621", "H 2.335 2.611 1.434", "H -0.554 -2.624 0.026", "H -0.704 -3.181 -1.422", "H -0.813 -0.910 -1.222", "H 0.001 -2.496 2.270"], "intermediate 1": ["O -1.689 -0.848 -0.605", "Si -0.329 -1.842 -0.577", "O 0.475 -2.077 0.844", "N 0.707 -0.082 -0.932", "Si 0.122 0.878 -2.328", "F -1.245 -3.262 -0.401", "O 2.212 -0.300 2.014", "O 0.599 1.849 1.489", "O -2.025 1.276 1.123", "H -2.526 -1.336 -0.581", "H 0.263 -2.299 -1.850", "H 1.111 -1.416 1.209", "H -0.380 1.718 1.401", "H 1.255 1.660 -2.875", "H -0.937 1.782 -1.843", "H -0.383 -0.056 -3.356", "H 2.264 -0.482 2.965", "H 0.707 0.521 -0.093", "H 1.698 0.538 1.936", "H 0.796 2.708 1.087", "H 1.688 -0.355 -1.065", "H -2.441 0.919 1.922", "H -1.939 0.505 0.513"], "saddle 2": ["O 0.223 1.509 1.545", "Si 1.265 0.616 0.651", "O 0.806 0.266 -0.891", "N -0.247 -1.283 1.129", "Si 0.171 -2.702 0.183", "F 2.403 1.790 0.371", "O 1.951 1.662 -2.903", "O -2.504 1.130 1.433", "O -1.996 0.400 -1.300", "H -0.737 1.294 1.570", "H 2.129 -0.338 1.352", "H 1.253 0.781 -1.614", "H -0.130 -1.402 2.139", "H 1.647 -2.781 0.079", "H -0.317 -3.959 0.809", "H -0.439 -2.560 -1.156", "H -1.209 -0.969 0.976", "H 2.108 1.110 -3.685", "H 2.829 1.995 -2.659", "H -2.942 0.495 2.022", "H -2.973 1.968 1.576", "H -1.021 0.325 -1.231", "H -2.271 0.650 -0.396"], "the products' complex": ["O 0.392 1.451 -1.896", "Si 0.942 2.244 -0.598", "O 0.948 1.352 0.761", "N 1.009 -1.315 0.685", "Si 1.799 -2.059 -0.690", "F -0.030 3.499 -0.255", "O -2.067 -0.920 0.850", "O -1.624 -0.242 -1.748", "O -1.337 1.259 2.344", "H 0.001 -1.496 0.755", "H 2.245 2.834 -0.924", "H 1.017 0.328 0.702", "H 1.426 -1.547 1.591", "H 0.991 -1.755 -1.891", "H 1.941 -3.533 -0.562", "H 3.151 -1.464 -0.815", "H -1.351 -1.063 -2.186", "H -1.883 2.047 2.196", "H -1.906 -0.130 1.425", "H -1.808 -0.503 -0.808", "H -2.966 -1.217 1.058", "H -0.377 0.806 -1.828", "H -0.511 1.423 1.834"], "saddle 3": ["O -0.999 2.459 0.587", "Si -0.804 0.823 0.970", "O 0.850 0.746 1.244", "N -1.398 0.203 -0.535", "Si -2.276 1.120 -1.729", "F -0.632 -1.369 1.417", "O 0.874 -1.002 -1.926", "O 1.117 -2.457 0.263", "O 2.825 -1.108 1.724", "H -0.899 3.097 1.307", "H -1.592 0.658 2.199", "H 1.304 1.571 1.015", "H -1.654 -0.784 -0.498", "H -1.398 2.114 -2.390", "H -3.462 1.833 -1.188", "H -2.744 0.147 -2.748", "H 0.253 -1.973 0.819", "H 0.165 -0.444 -1.528", "H 1.622 -0.401 -2.066", "H 1.914 -2.090 0.755", "H 1.118 -1.986 -0.629", "H 3.642 -0.788 1.311", "H 2.175 -0.370 1.627"], "intermediate 2": ["O 1.310 -0.608 0.807", "Si 0.469 0.847 1.397", "O -0.878 -0.103 1.887", "N 0.474 1.497 -0.237", "Si 1.664 1.077 -1.435", "F -0.379 2.271 1.976", "O -1.937 -1.545 0.060", "O -1.887 0.459 -1.550", "O 0.275 -2.626 -0.545", "H 1.991 -0.927 1.415", "H 1.531 1.110 2.405", "H -2.043 -0.812 -0.648", "H 0.149 2.463 -0.298", "H 1.383 -0.221 -2.093", "H 3.060 1.055 -0.929", "H 1.589 2.132 -2.484", "H -1.112 0.884 -1.098", "H -1.569 -1.019 0.867", "H -1.118 -2.103 -0.241", "H 0.754 -1.901 -0.037", "H -2.620 1.088 -1.451", "H -1.569 0.432 2.307", "H 0.462 -3.451 -0.071"], "saddle 4": ["O 0.830 1.464 -0.585", "Si 1.607 -0.093 -0.185", "O 1.524 0.191 1.487", "N 0.176 -0.898 -0.945", "Si -0.426 -0.281 -2.493", "F 2.275 -1.650 0.169", "O -1.716 -0.622 0.733", "O -1.487 1.987 0.675", "O -0.338 -1.264 2.881", "H 1.447 2.195 -0.731", "H 2.830 0.252 -0.952", "H 1.180 1.073 1.693", "H -0.630 1.913 0.169", "H -1.462 0.751 -2.276", "H 0.661 0.259 -3.341", "H -1.044 -1.437 -3.190", "H -1.782 0.387 0.789", "H -1.319 -0.928 1.608", "H -0.873 -0.777 -0.036", "H -2.105 2.435 0.079", "H 0.310 -1.913 -0.984", "H 0.460 -0.837 2.481", "H -0.118 -2.206 2.957"]}, "run_times": ["search by a learned potential (OrbMol-v2) plus a model of solvation, 3 runs (11 to 23 atoms): 86 to 1,237 s each on 16 vCPUs (AMD EPYC).", "convergence of saddles, with the descents to their ends, by B3LYP-D4 in C-PCM water, in PySCF, 6 runs (23 atoms): 282 to 647 s each on 8 vCPUs (AMD EPYC, Intel Xeon).", "relaxation of the lowest candidates by B3LYP-D4 in C-PCM water, in PySCF, 4 runs (23 atoms): 284 to 356 s each on 8 vCPUs (AMD EPYC, Intel Xeon).", "vibrations by B3LYP-D4 in C-PCM water, in PySCF, 8 runs (23 atoms): 367 to 535 s each on 16 vCPUs (AMD EPYC, Intel Xeon).", "relaxation of the lowest candidates by B3LYP-D4 in C-PCM water, in PySCF, 5 runs (2 to 12 atoms): 12 to 125 s each on 4 vCPUs (AMD EPYC).", "vibrations by B3LYP-D4 in C-PCM water, in PySCF, 5 runs (2 to 12 atoms): 7 to 187 s each on 4 vCPUs (AMD EPYC).", "search by a learned potential (OrbMol-v2) plus a model of solvation, 3 runs (2 to 7 atoms): 11 to 138 s each on 4 vCPUs (AMD EPYC).", "def2-TZVPD single points in PySCF, in four functionals in SMD water, and in ωB97M-V also in C-PCM and a vacuum, 13 runs (2 to 23 atoms): 11 to 509 s each on 4 vCPUs (AMD EPYC)."]}